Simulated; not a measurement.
{"formula": "Ca5Ag", "space_group": "C2/m", "property": "electric field gradients and quadrupole couplings", "method": {"name": "r²SCAN", "program": "dft", "known_error": "In our tests on 74 crystals, 83 quadrupole couplings of various elements lay typically 10% from the measured ones, and within 25% four times in five, though small ones can be far off."}, "notes": ["The gradients are for atoms at rest. Vzz is the tensor's principal value of largest size. A coupling is the size of eQVzz/h, for the isotope's tabulated quadrupole moment Q (Stone, IAEA, INDC(NDS)-0833, 2021). A site's number counts its element's sites in the structure's order."], "caution": "Some of these results are doubtful; see the notes after them.", "structure": {"cell": {"a": 13.221, "b": 3.851, "c": 9.461, "beta": 112.35}, "sites": [["Ca", "2a", 0, 0, 0], ["Ca", "4i", 0.3262, 0, 0.2102], ["Ca", "4i", 0.3737, 0, 0.6269], ["Ag", "2c", 0, 0, 0.5]], "relaxed_in": "r²SCAN", "starting_structure": "a calculated one from the Alexandria database"}, "values": {"sites": {"Ca1": {"Vzz_1e21_V_per_m2": -0.25, "asymmetry": 0.99, "isotope": "43Ca", "quadrupole_coupling_size_MHz": 0.243, "highest_NQR_line_MHz": 0.047}, "Ca2": {"Vzz_1e21_V_per_m2": -0.6, "asymmetry": 0.18, "Vzz_axis": "at 35° to its shortest bond (to Ag)", "isotope": "43Ca", "quadrupole_coupling_size_MHz": 0.594, "highest_NQR_line_MHz": 0.127}, "Ca3": {"Vzz_1e21_V_per_m2": 1.36, "asymmetry": 0.4, "Vzz_axis": "at 90° to its shortest bond (to Ag)", "isotope": "43Ca", "quadrupole_coupling_size_MHz": 1.34, "highest_NQR_line_MHz": 0.283}, "Ag": {"Vzz_1e21_V_per_m2": -7.17, "asymmetry": 0.09}}}, "ground_state": {"method": "r²SCAN", "program": "dft", "energy_above_hull_meV_per_atom": 53, "magnetic_order": "none"}, "notes_on_the_results": {"notes": ["At Ca1, a coarser mesh of k-points changes the gradient by 7%.", "At Ag, a coarser mesh of k-points may change the gradient by up to a quarter, or by 0.04 × 10²¹ V/m² where it is small.", "Where the asymmetry is near 1, Vzz's sign and axis say little.", "The remaining notes are on the crystal's structure and ground state.", "Another structure of this formula, one built by analogy with a form of Ca₅Ni, in space group Pnma, lies 46 meV per atom below the crystal."]}, "run_times": {"this_property": ["r²SCAN single point with electric field gradients, 2 runs (6 atoms): 13 s (864 k-points) and 32 s (2,100 k-points) on 16 vCPUs (Intel Xeon)."]}}